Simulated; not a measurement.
{"formula": "Ba2Ca2Bi2S", "space_group": "I4/mmm", "property": "Bader charges", "method": {"name": "r²SCAN+rVV10, with Bader's analysis of the density", "program": "our DFT code", "known_error": "In our tests on over 100 crystals, our DFT code's and VASP's mean charges of an element differed by 0.01 e in the median, and by about 0.3 e at most, in perchlorates, where our DFT code's match a calculation with all the electrons."}, "notes": ["A Bader charge is not an oxidation state: in a salt it's usually smaller, and in an alloy it also counts how the atoms share the space.", "Our own script averages the atoms' charges, and gives any maximum of the density on a bond between two like atoms of a non-metal or metalloid to those atoms.", "The values leave out spin–orbit coupling.", "The remaining notes are on the crystal's structure and ground state.", "The ground state's two gaps alone don't show whether spin–orbit coupling has inverted the bands.", "Without spin–orbit coupling, the gap in r²SCAN+rVV10 of a compound of Pb, Bi or Po can be far wider than the real one, as it is in PbTe and Bi₂Te₃.", "With spin–orbit coupling a gap in r²SCAN+rVV10 is usually too narrow, unless the bands are inverted, so it needn't be nearer the real one than the gap without."], "structure": {"cell": {"a": 5.262, "c": 18.177}, "sites": [["Ba", "4e", 0, 0, 0.173], ["Ca", "4c", 0, 0.5, 0], ["Bi", "4e", 0, 0, 0.373], ["S", "2a", 0, 0, 0]], "relaxed_in": "r²SCAN+rVV10", "starting_structure": "a calculated one from the Alexandria database"}, "values": {"mean_charges_e": {"Ba": 1.32, "Ca": 1.41, "Bi": -1.95, "S": -1.55}, "mean_basin_volumes_Å3": {"Ba": 32.8, "Ca": 14.9, "Bi": 63.4, "S": 29.6}}, "ground_state": {"method": "r²SCAN+rVV10", "program": "our DFT code", "energy_above_hull_meV_per_atom": 0, "magnetic_order": "none"}, "run_times": {"this_property": ["Our DFT code, r²SCAN+rVV10 single point with Bader charges (7 atoms, 147 k-points): 15 s on 4 vCPUs (AMD EPYC)."]}}